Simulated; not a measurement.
{"formula": "Bi3InO6", "space_group": "R-3", "property": "point defect", "of": {"defect": "In on Bi's site"}, "method": {"name": "r²SCAN supercell at one k-point, searched from several starting structures in PBEsol, relaxed in VASP, given its energies by single points in our DFT code, corrected for its size, and set against HSE06's band edges", "program": "VASP 6.6.1 for the supercells' structures, with our DFT code for their energies, our DFT code for the band edges and the permittivity, and pydefect 0.10.1 for the correction", "known_error": "This sort of defect wasn't checked systematically, but donors' levels deeper than 0.1 eV were 0.4 eV from measured ones on average, and anion vacancies' 0.6 eV; formation energies were 0.5 eV off for Schottky and Frenkel pairs, nearly all in halides, and a like calculation of neutral oxygen vacancies was 0.8 eV off. All those tests but the oxygen vacancies' had VASP's energies for the supercells, and not our DFT code's. The cells weren't relaxed again in our DFT code, which would usually change the energies only slightly."}, "notes": ["Charges from 0 to −2 were calculated, in a supercell of 60 atoms whose images lie 10.3 Å apart. There, at one mean-value k-point, away from Γ, VASP relaxed ten defect structures with PBEsol, and then, with r²SCAN, the best at each charge that the defect held. A relaxation stops, often at its first step in the second functional, once it is predicted to gain under 4 meV more in the first or 8 meV in the second, and that gain is counted. One that runs out of steps may have up to 50 meV left. The size correction (after Kumagai and Oba) uses a static permittivity of 15 to 28 by axis.", "Only the nearest neighbours are listed, so longer bonds may be left out. In such a compound of Bi, HSE06's gap may be too wide as well as too narrow, and the levels' depths err with it. The edges' error also passes into the formation energies of charged states, and of those with a shallow or localised carrier.", "The remaining notes are on the crystal's structure and ground state.", "With spin–orbit coupling a gap in r²SCAN is usually too narrow, so it needn't be nearer the real one than the gap without."], "caution": "Some of these results are doubtful; see the notes after them.", "values": {"host_band_gap_eV": 3.38, "stable_charges": [0], "further_charges_may_be_stable": true, "transition_levels": [], "formation_energy_with_fermi_level_at_valence_band_top_eV": {"0": 0.5}, "formation_energy_with_fermi_level_in_mid_gap_eV": 0.5, "growth_for_these_energies": {"favours_the_defect": "most", "chemical_potentials_from_elements_at_0_K_eV": {"In": -2.98, "Bi": -1.56}, "in_equilibrium_with": ["the phases into which the crystal would decompose, in its place", "solid Bi₂O₃ from the Materials Project", "solid In₂O₃ from the Materials Project"]}}, "structure": {"cell": {"a": 10.327, "c": 10.749}, "sites": [["Bi", "18f", 0.05, 0.2571, 0.2031], ["In", "3a", 0, 0, 0], ["In", "3b", 0, 0, 0.5], ["O", "18f", 0.0202, 0.1725, 0.8715], ["O", "18f", 0.0562, 0.2017, 0.3936]], "relaxed_in": "r²SCAN", "starting_structure": "a calculated one from the Alexandria database"}, "ground_state": {"method": "r²SCAN", "program": "our DFT code", "energy_above_hull_meV_per_atom": 59, "magnetic_order": "none"}, "notes_on_the_results": {"notes": ["Aligned by the mean electrostatic potential, HSE06's valence-band top lies 0.45 eV below r²SCAN's, and its conduction-band bottom 0.21 eV above r²SCAN's, whose gap is 2.72 eV with the supercell's settings. These values leave out spin–orbit coupling, which narrows the ground state's gap by 0.23 eV. Unless it is said below, a deep level stays put while those edges move, so its depth changes by that edge's shift.", "The formation energies and levels are from single points in our DFT code with r²SCAN, at the same k-point, on the structures that VASP relaxed: the perfect cell's and the defect's at charges of 0, −1 and −2, and also as the trapped hole distorts it. The elements' energies are our DFT code's too, as the chemical potentials are. The structures, the spins, the orbitals that decide which states count and the relaxation that follows a capture are VASP's. So are r²SCAN's own gap and band edges above.", "At a charge of −2, it has 3 O at 2.30 to 2.56 Å, where Bi had 5 O at 2.14 to 2.72 Å (of which 2 O are now 2.97 to 3.22 Å away), and 2 O atoms have moved 0.7 to 0.8 Å away from the defect's site. At a charge of 0, it has 6 O at 2.15 to 2.41 Å, where Bi had 4 O at 2.14 to 2.42 Å.", "These energies put the crystal 59 meV per atom above its competing phases of other formulas, so it is taken as level with them, which narrows the chemical potentials' range or fixes them.", "The following capture's numbers are only for information, and aren't settled, since the energy of one of its two charges isn't. At a charge of −2 the defect can capture a hole from the valence-band top, which frees 2.56 eV. The atoms then move, by 7.4 amu^½ Å in mass-weighted distance, and give 1.27 eV to phonons, so the emission peaks at 1.28 eV. Of that relaxation, 0.25 eV is the correction for the cell's size, mostly for the ions' polarisation beyond it. The motion and its forces are only those within the cell. By the forces that set off that motion, the phonons' mean energy is 35 meV, and so the Huang–Rhys factor is 37. That makes the band 0.49 eV wide at half its height in the cold, and 0.65 eV at 300 K. The two states' parabolas cross 0.32 eV up, which is the classical barrier to capture without light. Any error in HSE06's gap passes into these energies. This capture is at the level (−1/−2), 2.56 eV above the valence-band top and 0.83 eV below the conduction-band bottom. That isn't among the levels above, since the state at a charge of −1 misses being stable by 0.35 eV where it comes nearest. In that state, with one unpaired electron and 40% of the atoms' spin on one In, it has 5 O at 2.17 to 2.58 Å, where Bi had 5 O at 2.14 to 2.72 Å.", "No run was made at a positive charge, since the search stops where PBEsol shows no level of the defect's own for more holes, so such a state isn't ruled out.", "At a charge of −2, but for the move of the conduction-band bottom to HSE06's, electrons are bound hardly more deeply than in the perfect crystal, if at all, and may lie on the host. So that charge isn't counted. Whether a charge more negative than 0 is stable isn't known, since that turns on an energy that this method can't give.", "These numbers aren't settled, and are only for information. With the Fermi level at the valence-band top, the formation energy came out at 3.76 eV at a charge of −1 and 6.32 eV at −2. Counted from the valence-band top, the runs put the level (0/−2) at 2.91 eV.", "O₂ is taken as no richer than at 1000 K and 1 bar, and all else is at 0 K. No growth is in equilibrium with so unstable a crystal. Its own atoms' chemical potentials are on average 0.06 eV higher than those that are used, and one element's may be many times that, which would shift the formation energies, but not the levels.", "The remaining notes are on the crystal's structure and ground state.", "Without spin–orbit coupling, a wide gap in r²SCAN of an oxide of Bi is typically within about 10% of the measured edge of absorption."]}, "run_times": {"this_property": ["Our DFT code, r²SCAN single point, 6 runs: from 14 s (20 atoms, 54 k-points) to 72 s (60 atoms, 1 k-point, spin-polarised, charged cell) on 4 vCPUs (Intel Xeon), summing to 3.9 min.", "Our DFT code, HSE06 single point with band energies (20 atoms, 54 k-points, bands at 3 k-points): 2.9 min on 16 vCPUs (AMD EPYC).", "Our DFT code, r²SCAN single point with band energies, 2 runs (20 atoms, 81 k-points): 11 s (bands at 4 k-points) and 35 s (bands at 13 k-points) on 4 vCPUs (Intel Xeon).", "Our DFT code, r²SCAN DFPT Γ-point phonons, permittivity and Born charges with their ground state (20 atoms, 54 k-points, further k-points of its own for the field's response): 74 s on 16 vCPUs (AMD EPYC).", "pydefect, finite-size charge corrections, 31 runs: 2 to 5 s each on 4 vCPUs, summing to 93 s.", "Its runs, timed or not, include those on the perfect crystal, and any on an element, but not those behind its hull of competing phases."]}}